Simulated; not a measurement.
{"formula": "Sc2Rh5Ir", "space_group": "Pbam", "property": "orbital make-up of the electronic states", "method": {"name": "r²SCAN, with Löwdin's projections of the states", "program": "our DFT code", "known_error": "In our tests on 61 crystals, our DFT code and VASP agreed within 0.05 eV on a centre and 1 point on a share nine times in ten, but another choice of orbitals often changes a share by 10 to 60% of itself, and typically moves a centre by 0.1 eV, or by 0.3 for an early metal's d and 0.7 for a metal's p."}, "notes": ["Our DFT code projects the states on free atoms' orbitals, made orthogonal by Löwdin's method, and our own script averages over energy, so counts and shares are approximate.", "A shell's centre is the mean energy of the middle 80% of its filled states, over all its element's atoms, and its marks are the means around their 10% and 90% points. Its count includes its share of the bonds, so a formally empty shell has one too.", "Energies are from the Fermi level, and states are counted down to −12 eV, or −17 for Sc 3d. A shell may have gaps between its marks, so its centre is a mean and needn't be a level. Weight in a distant band can pull a mark far out, and the centre too.", "Densities of states are of both spins, and are converged to about 5%, except beside narrow peaks and in dips. Those at the Fermi level are averaged over about 0.1 eV, so beside a steep edge they take in its tail.", "The rest of the states lies in shells that aren't named, such as most elements' outer s, or in no orbital, as between the atoms. Most metals' empty p shells aren't projected on, so their neighbours' counts and shares take in part of that weight.", "The d shell of Sc is wide enough to take in part of the neighbours' states, so its weight in the filled states and at the Fermi level can be too high.", "These states are calculated without spin–orbit coupling, which would split Ir 5d."], "values": {"filled_shells": {"Sc 3d": {"electrons_per_atom": 1.8, "centre_eV": -2.62, "lower_mark_eV": -4.7, "upper_mark_eV": -0.6}, "Rh 4d": {"electrons_per_atom": 8.3, "centre_eV": -2.55, "lower_mark_eV": -4.5, "upper_mark_eV": -0.7}, "Ir 5d": {"electrons_per_atom": 7.9, "centre_eV": -2.89, "lower_mark_eV": -4.8, "upper_mark_eV": -0.7}}, "states_at_the_fermi_level_per_eV_per_atom": 0.88, "mean_states_per_eV_per_atom_in_ranges_from_the_fermi_level": {"−1.5 to 0 eV": 1.3, "−0.3 to 0 eV": 0.87, "0 to 0.3 eV": 0.8, "0 to 1.5 eV": 0.64}, "shares_at_the_fermi_level_percent": {"Rh 4d": 58, "Ir 5d": 14, "Sc 3d": 12, "the rest": 16}, "states_at_the_fermi_level_per_eV_per_atom_of_its_element": {"Sc 3d": 0.42, "Rh 4d": 0.81, "Ir 5d": 0.97}}, "structure": {"cell": {"a": 5.51, "b": 11.025, "c": 3.907}, "sites": [["Sc", "4g", 0.2431, 0.1277, 0], ["Rh", "2b", 0, 0, 0.5], ["Rh", "4g", 0.2447, 0.378, 0], ["Rh", "4h", 0.0041, 0.7479, 0.5], ["Ir", "2d", 0, 0.5, 0.5]], "relaxed_in": "r²SCAN", "starting_structure": "a calculated one from the Alexandria database"}, "ground_state": {"method": "r²SCAN", "program": "our DFT code", "energy_above_hull_meV_per_atom": 0, "magnetic_order": "none"}, "notes_on_the_results": {"notes": ["Within 1.5 eV of the Fermi level the density of states, per eV and atom and averaged over about 0.1 eV, is highest (1.99) at −0.95 eV. Within 1.5 eV of the Fermi level it is lowest (0.11) at the upper end of that range."]}, "run_times": {"this_property": ["Our DFT code, r²SCAN single point with density of states (16 atoms, 252 k-points, 1,224-point k-mesh for the density of states): 1.7 min on 16 vCPUs (Intel Xeon)."]}}